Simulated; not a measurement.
{"formula": "Na2PtO3", "space_group": "C2/c", "property": "effective masses", "method": {"name": "r²SCAN without spin–orbit coupling or phonons, as the bare bands' conductivity masses, averaged over each edge's carriers at 300 K", "program": "The DFT code and BoltzTraP2 26.3.1", "known_error": "We have no test on the edges of a gap that may lie between d levels, whose masses depend strongly on the functional."}, "notes": ["A carrier's mass is the harmonic mean over directions.", "The distance to the next band is the least at one k-point, among the states within 0.1 eV of the edge.", "Coordinates of k are in the reciprocal axes of the conventional cell.", "The remaining notes are on the crystal's structure and ground state.", "A real form can lie above another if it is made at high pressure or temperature. DFT can also misrank two forms, as r²SCAN puts rutile above anatase, and hcp Co above bcc.", "In our tests on compounds of Rh, Ir, Pd, Pt or Au with oxygen or a halogen, the gap in r²SCAN was typically 30 to 50% narrower than HSE06's, which may itself be too wide."], "caution": "Some of these results are doubtful; see the notes after them.", "structure": {"cell": {"a": 5.432, "b": 9.411, "c": 10.655, "beta": 99.92}, "sites": [["Na", "4c", 0.25, 0.25, 0], ["Na", "4e", 0, 0.5848, 0.25], ["Na", "8f", 0.239, 0.4202, 0.4999], ["Pt", "4e", 0, 0.2506, 0.25], ["Pt", "4e", 0, 0.9176, 0.25], ["O", "8f", 0.1037, 0.0843, 0.1454], ["O", "8f", 0.1451, 0.2354, 0.6453], ["O", "8f", 0.1449, 0.4043, 0.1455]], "relaxed_in": "r²SCAN", "starting_structure": "a measured one from the Crystallography Open Database"}, "values": {"electron_mass_mₑ": 1.9, "electron_masses_by_direction_mₑ": {"along a": 1.5, "normal to the ab plane": 2.1, "along b": 2.5}, "electron_density_of_states_mass_mₑ": 3.0, "effective_density_of_conduction_states_at_300_K_per_cm3": 1.3e+20, "conduction_bottom_at": "near k = (0.65, 0, −0.29)", "distance_to_the_next_conduction_band_eV": 0.11, "hole_mass_mₑ": 2.2, "hole_masses_by_direction_mₑ": {"along b": 1.5, "along a": 1.6, "normal to the ab plane": 14}, "hole_density_of_states_mass_mₑ": 5.3, "effective_density_of_valence_states_at_300_K_per_cm3": 3.1e+20, "valence_top_at": "zone-boundary point k = (0.5, 0.5, 0)", "distance_to_the_next_valence_band_eV": 0.0}, "ground_state": {"method": "r²SCAN", "program": "dft", "energy_above_hull_meV_per_atom": 6, "magnetic_order": "none"}, "notes_on_the_results": {"notes": ["The gap of these bands, 1.90 eV, is well under HSE06's with spin–orbit coupling, 3.22, so their edges may be other states than the real ones, or have other shapes.", "The remaining notes are on the crystal's structure and ground state.", "The crystal lies 6 meV per atom above another structure of this formula, a measured one (COD 1539411) in space group Fddd."]}, "run_times": {"this_property": ["r²SCAN single point with band energies, 5 runs (24 atoms, 40 k-points): from 8 s (bands at 70 k-points) to 32 s (bands at 320 k-points) on 16 vCPUs (AMD EPYC), summing to 1.7 min.", "r²SCAN single point with band energies (24 atoms, 40 k-points, bands at 1 k-point): 10 s on 4 vCPUs (AMD EPYC).", "BoltzTraP2, band interpolation and Boltzmann transport (24 atoms, 10 bands, 382 irreducible k-points): 8 s on 4 vCPUs (AMD EPYC).", "Together these used 28 vCPU-minutes."]}}